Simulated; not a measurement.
{"formula": "Rb3NaAg2H6", "space_group": "P-3m1", "property": "relaxed structure and formation energy", "method": {"name": "r²SCAN", "program": "dft", "known_error": "On compounds other than oxides and halides in our tests, it missed measured formation enthalpies by 0.06 eV per atom and volumes by 1.6% on average. Its competing phases and elements may have used any of our builds. Put on one zero, their energies agreed within 0.13 meV per atom in nine of ten, but about one magnetic run in fifty ended in another state."}, "notes": ["A learned potential took the relaxation's first steps, and DFT finished it. No distortion of lower symmetry was looked for, except any that an order of spins or orbitals brings, so the crystal may be unstable against one.", "The hull is built from a list of measured and predicted phases of these elements, in the same method. Most of those were relaxed by a learned potential and then loosely by DFT, which in a few left the potential's cell as it was.", "In our tests the cohesive energies of 22 transition metals missed by 0.4 eV per atom on average, and a compound carries its elements' errors in proportion.", "The formation energy leaves out zero-point energy, which matters with so much hydrogen.", "A label such as Rb1 counts that element's sites, in the structure's order.", "The formation energy is relative to bcc Rb, bcc Na, fcc Ag and H₂ molecules.", "Our list of phases has no other structure of this formula, so none was compared.", "The gap in r²SCAN is typically 20 to 30% too narrow, by our tests."], "values": {"formation_energy_eV_per_atom": -0.152, "energy_above_hull_meV_per_atom": 25, "cohesive_energy_eV_per_atom": 2.07, "band_gap_eV": 2.18, "gap_is_direct": false, "least_direct_gap_eV": 2.38, "density_g_per_cm3": 3.27, "volume_Å3_per_atom": 21.22, "magnetic_order": "none", "dimensions_of_bonding": 3, "is_polar": false, "nearest_neighbours_Å": {"Ag–H": 1.78, "Na–H": 2.45, "Rb–H": 2.82}, "neighbours": {"Rb1": "6 H at 2.82 Å", "Rb2": "9 H (6 at 3.16 and 3 at 3.59 Å) and 1 Ag at 3.22 Å", "Na": "6 H at 2.45 Å [NaH₆ octahedron, angles 83 to 97°]", "Ag": "3 H at 1.78 Å [AgH₃ trigonal plane]", "H": "1 Ag at 1.78 Å, 1 Na at 2.45 Å and 4 Rb (1 at 2.82, 2 at 3.16 and 1 at 3.59 Å)"}, "shortest_distances_of_other_pairs_Å": {"Rb–Na": 3.69}, "lowest_mixture_of_other_formulas": [{"formula": "RbH", "space_group": "Fm-3m", "share_of_atoms": 0.5, "formation_energy_eV_per_atom": -0.257, "structure_is_from": "the Materials Project"}, {"formula": "NaH", "space_group": "Fm-3m", "share_of_atoms": 0.167, "formation_energy_eV_per_atom": -0.288, "structure_is_from": "the Materials Project"}, {"formula": "Ag", "share_of_atoms": 0.167}, {"formula": "H2", "share_of_atoms": 0.167}], "energy_above_that_mixture_meV_per_atom": 25}, "structure": {"cell": {"a": 6.313, "c": 7.377}, "sites": [["Rb", "1a", 0, 0, 0], ["Rb", "2d", "1/3", "2/3", 0.2906], ["Na", "1b", 0, 0, 0.5], ["Ag", "2d", "1/3", "2/3", 0.7264], ["H", "6i", 0.1712, 0.8288, 0.7138]], "relaxed_in": "r²SCAN", "before_relaxation": {"source": "a calculated one from the Alexandria database", "space_group": "P-3m1", "cell": {"a": 6.314, "c": 7.411}, "sites": [["Rb", "1a", 0, 0, 0], ["Rb", "2d", "1/3", "2/3", 0.2877], ["Na", "1b", 0, 0, 0.5], ["Ag", "2d", "1/3", "2/3", 0.7283], ["H", "6i", 0.1697, 0.8303, 0.7157]]}}, "notes_on_the_results": {"notes": ["Through its 6 H, Na shares corners with 6 Ag. Through its 3 H, Ag shares corners with 3 Na. That count leaves out Rb.", "No moments survive from a start with parallel spins.", "The band gap is indirect, from L to Γ. The least direct gap lies at a point near k = (0.03, 0.01, 0.13). Here k is in the reciprocal axes of the conventional cell."]}, "run_times": {"relaxation_and_ground_state": ["The learned potential PET-MAD, first guess at the structure, which DFT may not use (12 atoms): 14 s on 4 vCPUs (AMD EPYC).", "r²SCAN single point, 2 runs (12 atoms): 8 s (144 k-points) and 12 s (4×4×4 k-mesh, spin-polarised) on 4 vCPUs (Intel Xeon).", "r²SCAN relaxation (12 atoms, 4×4×4 k-mesh, 6 steps): 14 s on 4 vCPUs (Intel Xeon).", "r²SCAN single point with band energies, 4 runs (12 atoms, 36 k-points): from 5 s (bands at 11 k-points) to 10 s (bands at 38 k-points) on 4 vCPUs (Intel Xeon), summing to 25 s.", "Together these used 4.9 vCPU-minutes."]}}